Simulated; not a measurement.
{"formula": "TlInF3", "space_group": "I4/mmm", "property": "band gap", "method": {"name": "HSE06, without phonons or spin–orbit coupling, but for the values that name the coupling", "program": "dft", "known_error": "In our tests on 150 semiconductors to which it gave 1 to 4 eV, HSE06 missed the measured gap by 0.3 eV on average, and was up to about 1 eV too narrow in ionic ones."}, "notes": ["HSE06's band edges were sought on its k-mesh, at points where the ground state's bands lie at or near their edges, and where its own levels pointed to a narrower gap. So a place that symmetry doesn't fix is usually taken from those bands, and is only rough.", "The change that spin–orbit coupling makes to the gap is from HSE06 made self-consistent with it.", "In our tests on five halides of Tl or Pb, HSE06's gap with the coupling was 0.4 to 1.0 eV narrower than the measured one.", "Coordinates of k are in the reciprocal axes of the conventional cell."], "caution": "The crystal's structure or ground state is in some doubt; see the notes after the results.", "structure": {"cell": {"a": 4.294, "c": 20.16}, "sites": [["Tl", "4e", 0, 0, 0.1826], ["In", "4e", 0, 0, 0.432], ["F", "4e", 0, 0, 0.3272], ["F", "8g", 0, 0.5, 0.0915]], "relaxed_in": "r²SCAN", "starting_structure": "a guess, made by putting other elements into another crystal's structure, and relaxing or resizing it with learned potentials"}, "values": {"band_gap_eV": 3.65, "gap_type": "indirect", "valence_top_at": "zone-boundary point k = (0.5, 0.5, 0.5)", "conduction_bottom_at": "Γ", "least_direct_gap_eV": 4.43, "least_direct_gap_at": "near k = (0.42, 0.01, 0)", "band_gap_with_spin_orbit_eV": 3.64, "least_direct_gap_with_spin_orbit_eV": 4.26}, "ground_state": {"method": "r²SCAN", "program": "dft", "energy_above_hull_meV_per_atom": 0, "band_gap_eV": 3.02, "band_gap_with_spin_orbit_eV": 3.01, "magnetic_order": "none"}, "notes_on_the_results": {"notes": ["The remaining notes are on the crystal's structure and ground state.", "Learned potentials relaxed some other structures of this formula and put them higher, and DFT didn't calculate them, so one may still be lower."]}, "run_times": {"this_property": ["HSE06 single point with band energies, 2 runs (10 atoms, 25 k-points): 10 s (bands at 5 k-points) and 11 s (bands at 2 k-points) on 16 vCPUs (AMD EPYC).", "HSE06+SOC single point with band energies (10 atoms, 25 k-points, bands at 2 k-points): 41 s on 16 vCPUs (AMD EPYC).", "Together these used 17 vCPU-minutes."]}}